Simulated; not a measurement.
{"series": "the O vacancy + H₂ → 2 H on its cations, at the vacancy that O216 leaves in a stack of amorphous Al₂O₃ on amorphous InGa₃Zn₂O₈, and in stacks made from the same glass, by the channel's share of In among In and Ga", "what_changes": "the channel's share of In among In and Ga, and with it the glass's own bonds and built-in field, as it rearranged when its cations were replaced. So a change between members is partly an accident of this small cell, and needn't have the sign of the mean over a film", "about": "These values are gathered from the members' own records, and the series may have further members that aren't given here. A pair of members is compared in the methods that have both. The methods disagree on it if two put it in opposite orders, each by more than any stated margin, and it's otherwise too close to tell if one is within that margin. Signs are counted likewise. A percentage is null where the mean size is within the margin. Agreement between methods doesn't show that they're right.", "quantities": [{"quantity": "the barrier from the start, in eV", "methods_and_checks": ["Plane-wave PAW DFT, with waves that fade out about a cutoff of 510 eV and end at 561, the one k-point (¼, ¼, ¼) and 0.01 eV of Gaussian smearing. A learned potential proposed each route, and r²SCAN and HSE06 each relaxed its ends and its elastic band, unless a member's note says otherwise. The other hybrids are single points on HSE06's path, and the other functionals on r²SCAN's. Each member has its own lowest route, so the partner atoms can differ, as well as what the series changes. A route has a start and an end. Each is this route's own local minimum, with the reactants or the products side by side, and their lowest form can lie well under it. A site alone was relaxed once from the clean stack's structure, with no search for lower forms. Against 10 measured activation energies of H₂'s reaction with dangling bonds and of the H's loss, with zero-point terms, HSE06 was 0.35 eV off on average (16% of their size). That missed our marks, but beat predicting no change between like cases. The others' mean misses were: HISS 0.36 eV (17%), r²SCAN 0.39 eV (18%). At the Si and Ge of a channel, its barriers counted from H₂ in the gas were on average 0.33 eV too low (21%), and its energies to free an H atom 0.48 eV too high (18%). Some of the measured barriers count from H₂ dissolved in the oxide, which could move that first error by 0.1 eV (6%) either way. Those are all in Si, SiGe, SiC or SiO₂, and no other material's, passivant's or step's energy was checked."], "members": [{"member": "25%: a vacancy of O, with amorphous InGa₃Zn₂O₈", "note": "In r²SCAN another route's end, with the products placed otherwise, lies 0.56 eV under this one's, so the barrier from there is that much higher.", "HSE06": 1.4, "HISS": 1.53, "r²SCAN": 1.39, "r²SCAN+rVV10": 1.4, "RPBE": 1.35}, {"member": "75%: a vacancy of O, with amorphous In₃GaZn₂O₈", "HSE06": 0.83, "HISS": 0.97, "r²SCAN": 0.74, "r²SCAN+rVV10": 0.73, "RPBE": 0.68}], "agreement": {"margin": 0.05, "all methods": {"on_each_member's_sign": {"agree": 2, "disagree": 0}, "on_each_pair's_order": {"agree": 1, "disagree": 0}}, "HISS against HSE06": {"on_each_member's_sign": {"agree": 2, "disagree": 0}, "on_each_pair's_order": {"agree": 1, "disagree": 0}, "mean_difference": 0.135, "mean_absolute_difference_as_percent_of_the_mean_size": 12.1, "mean_absolute_difference_in_changes_between_members_as_percent_of_their_mean_size": 1.8}, "r²SCAN against HSE06": {"on_each_member's_sign": {"agree": 2, "disagree": 0}, "on_each_pair's_order": {"agree": 1, "disagree": 0}, "mean_difference": -0.05, "mean_absolute_difference_as_percent_of_the_mean_size": 4.5, "mean_absolute_difference_in_changes_between_members_as_percent_of_their_mean_size": 14.0}, "r²SCAN+rVV10 against HSE06": {"on_each_member's_sign": {"agree": 2, "disagree": 0}, "on_each_pair's_order": {"agree": 1, "disagree": 0}, "mean_difference": -0.05, "mean_absolute_difference_as_percent_of_the_mean_size": 4.5, "mean_absolute_difference_in_changes_between_members_as_percent_of_their_mean_size": 17.5}, "RPBE against HSE06": {"on_each_member's_sign": {"agree": 2, "disagree": 0}, "on_each_pair's_order": {"agree": 1, "disagree": 0}, "mean_difference": -0.1, "mean_absolute_difference_as_percent_of_the_mean_size": 9.0, "mean_absolute_difference_in_changes_between_members_as_percent_of_their_mean_size": 17.5}}}, {"quantity": "the reverse barrier, in eV", "methods_and_checks": ["Plane-wave PAW DFT, with waves that fade out about a cutoff of 510 eV and end at 561, the one k-point (¼, ¼, ¼) and 0.01 eV of Gaussian smearing. A learned potential proposed each route, and r²SCAN and HSE06 each relaxed its ends and its elastic band, unless a member's note says otherwise. The other hybrids are single points on HSE06's path, and the other functionals on r²SCAN's. Each member has its own lowest route, so the partner atoms can differ, as well as what the series changes. A route has a start and an end. Each is this route's own local minimum, with the reactants or the products side by side, and their lowest form can lie well under it. A site alone was relaxed once from the clean stack's structure, with no search for lower forms. Against 10 measured activation energies of H₂'s reaction with dangling bonds and of the H's loss, with zero-point terms, HSE06 was 0.35 eV off on average (16% of their size). That missed our marks, but beat predicting no change between like cases. The others' mean misses were: HISS 0.36 eV (17%), r²SCAN 0.39 eV (18%). At the Si and Ge of a channel, its barriers counted from H₂ in the gas were on average 0.33 eV too low (21%), and its energies to free an H atom 0.48 eV too high (18%). Some of the measured barriers count from H₂ dissolved in the oxide, which could move that first error by 0.1 eV (6%) either way. Those are all in Si, SiGe, SiC or SiO₂, and no other material's, passivant's or step's energy was checked."], "members": [{"member": "25%: a vacancy of O, with amorphous InGa₃Zn₂O₈", "note": "In r²SCAN another route's end, with the products placed otherwise, lies 0.56 eV under this one's, so the barrier from there is that much higher.", "HSE06": 0.79, "HISS": 0.96, "r²SCAN": 0.75, "r²SCAN+rVV10": 0.74, "RPBE": 0.57}, {"member": "75%: a vacancy of O, with amorphous In₃GaZn₂O₈", "HSE06": 1.39, "HISS": 1.66, "r²SCAN": 1.29, "r²SCAN+rVV10": 1.26, "RPBE": 0.97}], "agreement": {"margin": 0.05, "all methods": {"on_each_member's_sign": {"agree": 2, "disagree": 0}, "on_each_pair's_order": {"agree": 1, "disagree": 0}}, "HISS against HSE06": {"on_each_member's_sign": {"agree": 2, "disagree": 0}, "on_each_pair's_order": {"agree": 1, "disagree": 0}, "mean_difference": 0.22, "mean_absolute_difference_as_percent_of_the_mean_size": 20.2, "mean_absolute_difference_in_changes_between_members_as_percent_of_their_mean_size": 16.7}, "r²SCAN against HSE06": {"on_each_member's_sign": {"agree": 2, "disagree": 0}, "on_each_pair's_order": {"agree": 1, "disagree": 0}, "mean_difference": -0.07, "mean_absolute_difference_as_percent_of_the_mean_size": 6.4, "mean_absolute_difference_in_changes_between_members_as_percent_of_their_mean_size": 10.0}, "r²SCAN+rVV10 against HSE06": {"on_each_member's_sign": {"agree": 2, "disagree": 0}, "on_each_pair's_order": {"agree": 1, "disagree": 0}, "mean_difference": -0.09, "mean_absolute_difference_as_percent_of_the_mean_size": 8.3, "mean_absolute_difference_in_changes_between_members_as_percent_of_their_mean_size": 13.3}, "RPBE against HSE06": {"on_each_member's_sign": {"agree": 2, "disagree": 0}, "on_each_pair's_order": {"agree": 1, "disagree": 0}, "mean_difference": -0.32, "mean_absolute_difference_as_percent_of_the_mean_size": 29.4, "mean_absolute_difference_in_changes_between_members_as_percent_of_their_mean_size": 33.3}}}, {"quantity": "the reaction energy, in eV", "methods_and_checks": ["Plane-wave PAW DFT, with waves that fade out about a cutoff of 510 eV and end at 561, the one k-point (¼, ¼, ¼) and 0.01 eV of Gaussian smearing. A learned potential proposed each route, and r²SCAN and HSE06 each relaxed its ends and its elastic band, unless a member's note says otherwise. The other hybrids are single points on HSE06's path, and the other functionals on r²SCAN's. Each member has its own lowest route, so the partner atoms can differ, as well as what the series changes. A route has a start and an end. Each is this route's own local minimum, with the reactants or the products side by side, and their lowest form can lie well under it. A site alone was relaxed once from the clean stack's structure, with no search for lower forms. Against 10 measured activation energies of H₂'s reaction with dangling bonds and of the H's loss, with zero-point terms, HSE06 was 0.35 eV off on average (16% of their size). That missed our marks, but beat predicting no change between like cases. The others' mean misses were: HISS 0.36 eV (17%), r²SCAN 0.39 eV (18%). At the Si and Ge of a channel, its barriers counted from H₂ in the gas were on average 0.33 eV too low (21%), and its energies to free an H atom 0.48 eV too high (18%). Some of the measured barriers count from H₂ dissolved in the oxide, which could move that first error by 0.1 eV (6%) either way. Those are all in Si, SiGe, SiC or SiO₂, and no other material's, passivant's or step's energy was checked."], "members": [{"member": "25%: a vacancy of O, with amorphous InGa₃Zn₂O₈", "note": "In r²SCAN another route's end, with the products placed otherwise, lies 0.56 eV under this one's, so the barrier from there is that much higher.", "HSE06": 0.61, "HISS": 0.58, "r²SCAN": 0.65, "r²SCAN+rVV10": 0.66, "RPBE": 0.78}, {"member": "50%: a vacancy of O, with amorphous InGaZnO₄", "note": "In r²SCAN the path passes a well of at least 0.71 eV, so it is more than one step, and only one of its tops was climbed. The hybrids' values are single points on r²SCAN's path.", "HSE06": 0.4, "HISS": 0.39, "r²SCAN": 0.46, "r²SCAN+rVV10": 0.48, "RPBE": 0.61}, {"member": "75%: a vacancy of O, with amorphous In₃GaZn₂O₈", "HSE06": -0.55, "HISS": -0.69, "r²SCAN": -0.54, "r²SCAN+rVV10": -0.53, "RPBE": -0.29}], "agreement": {"margin": 0.05, "all methods": {"on_each_member's_sign": {"agree": 3, "disagree": 0}, "on_each_pair's_order": {"agree": 3, "disagree": 0}}, "HISS against HSE06": {"on_each_member's_sign": {"agree": 3, "disagree": 0}, "on_each_pair's_order": {"agree": 3, "disagree": 0}, "mean_difference": -0.06, "mean_absolute_difference_as_percent_of_the_mean_size": 11.5, "mean_absolute_difference_in_changes_between_members_as_percent_of_their_mean_size": 11.2}, "r²SCAN against HSE06": {"on_each_member's_sign": {"agree": 3, "disagree": 0}, "on_each_pair's_order": {"agree": 3, "disagree": 0}, "mean_difference": 0.0367, "mean_absolute_difference_as_percent_of_the_mean_size": 7.1, "mean_absolute_difference_in_changes_between_members_as_percent_of_their_mean_size": 4.3}, "r²SCAN+rVV10 against HSE06": {"on_each_member's_sign": {"agree": 3, "disagree": 0}, "on_each_pair's_order": {"agree": 3, "disagree": 0}, "mean_difference": 0.05, "mean_absolute_difference_as_percent_of_the_mean_size": 9.6, "mean_absolute_difference_in_changes_between_members_as_percent_of_their_mean_size": 5.2}, "RPBE against HSE06": {"on_each_member's_sign": {"agree": 3, "disagree": 0}, "on_each_pair's_order": {"agree": 3, "disagree": 0}, "mean_difference": 0.213, "mean_absolute_difference_as_percent_of_the_mean_size": 41.0, "mean_absolute_difference_in_changes_between_members_as_percent_of_their_mean_size": 7.8}}}, {"quantity": "the top's height over the separated reactants, with the site neutral, any molecule in the gas and any carrier at the band edge of the material that each member names, in eV", "methods_and_checks": ["Plane-wave PAW DFT, with waves that fade out about a cutoff of 510 eV and end at 561, the one k-point (¼, ¼, ¼) and 0.01 eV of Gaussian smearing. A learned potential proposed each route, and r²SCAN and HSE06 each relaxed its ends and its elastic band, unless a member's note says otherwise. The other hybrids are single points on HSE06's path, and the other functionals on r²SCAN's. Each member has its own lowest route, so the partner atoms can differ, as well as what the series changes. A route has a start and an end. Each is this route's own local minimum, with the reactants or the products side by side, and their lowest form can lie well under it. A site alone was relaxed once from the clean stack's structure, with no search for lower forms. Against 10 measured activation energies of H₂'s reaction with dangling bonds and of the H's loss, with zero-point terms, HSE06 was 0.35 eV off on average (16% of their size). That missed our marks, but beat predicting no change between like cases. The others' mean misses were: HISS 0.36 eV (17%), r²SCAN 0.39 eV (18%). At the Si and Ge of a channel, its barriers counted from H₂ in the gas were on average 0.33 eV too low (21%), and its energies to free an H atom 0.48 eV too high (18%). Some of the measured barriers count from H₂ dissolved in the oxide, which could move that first error by 0.1 eV (6%) either way. Those are all in Si, SiGe, SiC or SiO₂, and no other material's, passivant's or step's energy was checked."], "members": [{"member": "25%: a vacancy of O, with amorphous InGa₃Zn₂O₈", "note": "In r²SCAN another route's end, with the products placed otherwise, lies 0.56 eV under this one's, so the barrier from there is that much higher.", "HSE06": 1.88, "HISS": 1.95, "r²SCAN": 1.77, "r²SCAN+rVV10": 1.65, "RPBE": 2.19}, {"member": "75%: a vacancy of O, with amorphous In₃GaZn₂O₈", "HSE06": 1.24, "HISS": 1.3, "r²SCAN": 1.06, "r²SCAN+rVV10": 0.93, "RPBE": 1.48}], "agreement": {"margin": 0.05, "all methods": {"on_each_member's_sign": {"agree": 2, "disagree": 0}, "on_each_pair's_order": {"agree": 1, "disagree": 0}}, "HISS against HSE06": {"on_each_member's_sign": {"agree": 2, "disagree": 0}, "on_each_pair's_order": {"agree": 1, "disagree": 0}, "mean_difference": 0.065, "mean_absolute_difference_as_percent_of_the_mean_size": 4.2, "mean_absolute_difference_in_changes_between_members_as_percent_of_their_mean_size": 1.6}, "r²SCAN against HSE06": {"on_each_member's_sign": {"agree": 2, "disagree": 0}, "on_each_pair's_order": {"agree": 1, "disagree": 0}, "mean_difference": -0.145, "mean_absolute_difference_as_percent_of_the_mean_size": 9.3, "mean_absolute_difference_in_changes_between_members_as_percent_of_their_mean_size": 10.9}, "r²SCAN+rVV10 against HSE06": {"on_each_member's_sign": {"agree": 2, "disagree": 0}, "on_each_pair's_order": {"agree": 1, "disagree": 0}, "mean_difference": -0.27, "mean_absolute_difference_as_percent_of_the_mean_size": 17.3, "mean_absolute_difference_in_changes_between_members_as_percent_of_their_mean_size": 12.5}, "RPBE against HSE06": {"on_each_member's_sign": {"agree": 2, "disagree": 0}, "on_each_pair's_order": {"agree": 1, "disagree": 0}, "mean_difference": 0.275, "mean_absolute_difference_as_percent_of_the_mean_size": 17.6, "mean_absolute_difference_in_changes_between_members_as_percent_of_their_mean_size": 10.9}}}]}